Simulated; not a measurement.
{"formula": "MnAgZn4", "space_group": "P4/mmm", "property": "orbital make-up of the electronic states", "method": {"name": "r²SCAN, with Löwdin's projections of the states", "program": "our DFT code", "known_error": "In our tests on 61 crystals, our DFT code and VASP agreed within 0.05 eV on a centre and 1 point on a share nine times in ten, but another choice of orbitals often changes a share by 10 to 60% of itself, and typically moves a centre by 0.1 eV, or by 0.3 for an early metal's d and 0.7 for a metal's p."}, "notes": ["Our DFT code projects the states on free atoms' orbitals, made orthogonal by Löwdin's method, and our own script averages over energy, so counts and shares are approximate.", "A shell's centre is the mean energy of the middle 80% of its filled states, over all its element's atoms, and its marks are the means around their 10% and 90% points. Its count includes its share of the bonds, so a formally empty shell has one too.", "In our tests against measurement (in arXiv:1505.05245 and arXiv:2007.11150), r²SCAN put the d states of Zn and Cd 1.6 to 3.2 eV too high.", "Energies are from the Fermi level, and states are counted down to −12 eV, or −17 for Zn 3d. A shell may have gaps between its marks, so its centre is a mean and needn't be a level. Weight in a distant band can pull a mark far out, and the centre too.", "Densities of states are of both spins, and are converged to about 5%, except beside narrow peaks and in dips. Those at the Fermi level are averaged over about 0.1 eV, so beside a steep edge they take in its tail.", "The remaining notes are on the crystal's structure and ground state.", "r²SCAN can give a metal moments that are too large, or that the real one lacks, and can choose the wrong order."], "caution": "Some of these results are doubtful; see the notes after them.", "structure": {"cell": {"a": 2.838, "c": 10.904}, "sites": [["Mn", "1a", 0, 0, 0], ["Ag", "1d", 0.5, 0.5, 0.5], ["Zn", "2g", 0, 0, 0.3231], ["Zn", "2h", 0.5, 0.5, 0.165]], "relaxed_in": "r²SCAN", "starting_structure": "a calculated one from the Alexandria database"}, "values": {"filled_shells": {"Mn 3d": {"electrons_per_atom": 5.8, "centre_eV": -3.18, "lower_mark_eV": -4.7, "upper_mark_eV": -1.3}, "Ag 4d": {"electrons_per_atom": 9.9, "centre_eV": -5.47, "lower_mark_eV": -6.9, "upper_mark_eV": -4.3}, "Zn 3d": {"electrons_per_atom": 10.0, "centre_eV": -7.86, "lower_mark_eV": -8.5, "upper_mark_eV": -7.3}}, "states_at_the_fermi_level_per_eV_per_atom": 0.33, "mean_states_per_eV_per_atom_in_ranges_from_the_fermi_level": {"−1.5 to 0 eV": 0.31, "−0.3 to 0 eV": 0.27, "0 to 0.3 eV": 0.42, "0 to 1.5 eV": 0.34}, "shares_at_the_fermi_level_percent": {"Mn 3d": 36, "Zn 3d": 2, "Ag 4d": 1, "the rest": 61}, "states_at_the_fermi_level_per_eV_per_atom_of_its_element": {"Mn 3d": 0.72, "Ag 4d": 0.03, "Zn 3d": 0.008}}, "ground_state": {"method": "r²SCAN", "program": "our DFT code", "energy_above_hull_meV_per_atom": 36, "magnetic_order": "antiferromagnetic", "kind_of_order_is_decided_in_this_method": false}, "notes_on_the_results": {"notes": ["Within 1.5 eV of the Fermi level the density of states, per eV and atom and averaged over about 0.1 eV, is highest (0.48) at the upper end of that range. Within 1.5 eV of the Fermi level it is lowest (0.21) at +0.90 eV.", "The rest of the states lies in shells that aren't named, such as most elements' outer s, or in no orbital, as between the atoms. At the Fermi level it is so large that the named shells are a poor description. Most metals' empty p shells aren't projected on, so their neighbours' counts and shares take in part of that weight.", "The remaining notes are on the crystal's structure and ground state.", "The magnetic order is undecided, since the lowest states are too close to rank with confidence."]}, "run_times": {"this_property": ["Our DFT code, r²SCAN single point with density of states (12 atoms, 432 k-points, 1,587-point k-mesh for the density of states, spin-polarised): 33 s on 16 vCPUs (AMD EPYC)."]}}